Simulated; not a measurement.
{"formula": "Rb3FeF6", "space_group": "Fm-3m", "property": "magnetic ordering temperature, exchange couplings and magnons", "method": {"name": "r²SCAN+U (U = 2.5 eV on Fe) fit to collinear orders' energies, with a classical Monte Carlo", "program": "The DFT code and UppASD 6.0.2", "known_error": "On oxides and fluorides with a U it was mostly too low, and came within a quarter of the measured ordering temperature for 7 of 9 in our first test but only 1 of 11 in a second, where it gave 0.1 to 2 times the measured one, and it was far too high for a ferromagnetic iodide."}, "notes": ["These values belong to the calculated collinear order, which may well not be the real one, and another order would have others.", "The couplings are from the energies of collinear orders, with the relaxed crystal held. 10 runs were made, in cells of up to 40 atoms. The k-meshes have 12 to 36 points.", "The Curie–Weiss temperature is much rougher than an ordering temperature, and can have the wrong sign where couplings compete.", "A coupling's neighbours are the number of such pairs that an atom of its first site has, on average.", "With the same couplings, quantum spins S would have mean-field and Curie–Weiss temperatures (S + 1)/S times as large as these classical ones.", "With a U the couplings and magnons may still be too strong. Classical spins order too low, which can hide that in the temperature.", "The remaining notes are on the crystal's structure and ground state.", "In our tests on five chlorides and bromides, the gap in r²SCAN with a U was up to 1.5 eV too narrow. We have tested no fluoride, whose gap may be several eV too narrow.", "r²SCAN+U can choose the wrong magnetic order, or give one to a crystal that really has none."], "caution": "Some of these results are doubtful; see the notes after them.", "structure": {"cell": {"a": 9.096}, "sites": [["Rb", "4a", 0, 0, 0], ["Rb", "8c", 0.25, 0.25, 0.25], ["Fe", "4b", 0.5, 0.5, 0.5], ["F", "24e", 0.2869, 0, 0]], "relaxed_in": "r²SCAN+U (U = 2.5 eV on Fe)", "starting_structure": "a calculated one from the Materials Cloud three-dimensional crystals database, as copied in the data set Massive Atomic Diversity"}, "values": {"neel_temperature_K": 1.1, "mean_field_temperature_K": 1.6, "curie_weiss_temperature_K": -1.6, "model_keeps_the_order": true, "magnon_bandwidth_meV": 0.16, "mean_spins_with_what_they_induce_μB": {"Fe": 5.0}, "chief_couplings": [{"pair": "Fe–Fe", "distance_Å": 6.43, "neighbours": 12, "spins": "half opposed", "J_meV": 0.0}, {"pair": "Fe–Fe", "distance_Å": 9.1, "neighbours": 6, "spins": "opposed", "J_meV": -0.07}]}, "ground_state": {"method": "r²SCAN+U", "program": "dft", "energy_above_hull_meV_per_atom": 18, "magnetic_order": "antiferromagnetic", "kind_of_order_is_decided_in_this_method": false}, "notes_on_the_results": {"notes": ["They are fitted to E = −Σ J e·e over pairs of unit vectors, so a positive J favours parallel spins. There are 2 couplings, out to 9.1 Å, which take in those of longer bonds. The fit misses the energies by 0.00 meV per spin, where those energies span 0.41 meV per spin.", "All of one atom's couplings add up to: Fe +0.40 meV. In such a sum each counts as positive where it favours this order. In the model, parallel spins lie 0.41 meV per spin above this order, with the structure held.", "In the model this order is stable against every small turn, so no spiral, canting or other order lies lower.", "The order's stiffness depends on distant couplings, which stand in for all longer ones, so the Monte Carlo's figure is rough.", "The magnons are from linear spin-wave theory without anisotropy, and long waves travel at 0.13 km/s. But the long waves depend too much on distant couplings for that to be given as a value.", "The remaining notes are on the crystal's structure and ground state.", "The crystal lies 18 meV per atom above another structure of this formula, one built by analogy with a form of Na₃FeF₆, in space group P2_1/c.", "The magnetic order is undecided, since the lowest states are too close to rank with confidence.", "The gap depends on the order: in r²SCAN+U and on the same k-points, another state, with a net moment of 5.0 μB per formula unit, has a gap that is 0.16 eV narrower."]}, "run_times": {"this_property": ["r²SCAN+U single point, 6 runs (spin-polarised): from 18 s (20 atoms, 36 k-points) to 32 s (40 atoms, 16 k-points) on 4 vCPUs (AMD EPYC), summing to 2.4 min.", "r²SCAN+U single point, 4 runs (40 atoms, 12 k-points, spin-polarised): 10 to 15 s each on 16 vCPUs (AMD EPYC), summing to 50 s.", "UppASD, classical Heisenberg Monte Carlo temperature scan with the model's ground state and spin waves (2 spins and 18 couplings per cell, supercells of some thousands of spins): 14 s on 16 vCPUs (Intel Xeon).", "Together these used 27 vCPU-minutes."]}}